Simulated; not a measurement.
{"formula": "FeNi3", "space_group": "Pm-3m", "property": "relaxed structure and ground state", "method": {"name": "optB86b-vdW", "program": "VASP 6.6.1", "in_general": "The crystal is relaxed with density functional theory in VASP, a plane-wave PAW code, using optB86b-vdW, a nonlocal van der Waals functional, with spin. DFT starts from a learned potential's guess (PET-MAD or PET-OMat) where that lies near the starting structure, and from the starting structure too where the guess goes far. A few collinear magnetic orders are tried wherever a moment survives, and the relaxation keeps the starting symmetry unless such an order lowers it. All this is at 0 K, for perfectly ordered crystals, without zero-point energy, spin–orbit coupling or a Hubbard U. VASP gives the energies, forces and stresses, and our own optimiser moves the atoms and the cell, with the stress corrected for the finite cutoff.", "caveats": ["This functional's exchange is a GGA's, which makes a magnetic insulator's gap far too narrow, or closes it. In our test rev-vdW-DF2 gave NiCl₂ 1.0 eV, where HSE06 gave 4.2."]}, "notes": ["This functional's exchange is a GGA's, which makes a magnetic insulator's gap far too narrow, or closes it. In our test rev-vdW-DF2 gave NiCl₂ 1.0 eV, where HSE06 gave 4.2."], "structure": {"cell": {"a": 3.514}, "sites": [["Fe", "1a", 0, 0, 0], ["Ni", "3c", 0, 0.5, 0.5]], "relaxed_in": "optB86b-vdW", "starting_structure": "a measured one from the Crystallography Open Database", "before_relaxation": {"space_group": "Pm-3m", "cell": {"a": 3.545}, "sites": [["Fe", "1a", 0, 0, 0], ["Ni", "3c", 0, 0.5, 0.5]]}}, "values": {"volume_Å3_per_atom": 10.85, "density_g_per_cm3": 8.87, "band_gap_eV": 0.0, "magnetic_order": "ferromagnetic", "net_spin_moment_μB_per_formula_unit": 4.75, "largest_atomic_spin_moment_μB": 2.88}, "measured": ["Measured at an unlisted temperature: a = 3.545 Å (Ahmed and Bevan, Mineralogical Magazine, 1981; COD 9013941). The relaxed volume is 2.6% smaller."], "notes_on_the_results": {"notes": ["Relaxed FeNi₃: space group Pm-3m, 4 atoms in the primitive cell, 10.85 Å³ per atom, 8.87 g/cm³", "Neighbours: Fe has 12 Ni at 2.48 Å [cuboctahedron]. Ni has 4 Fe at 2.48 Å and 8 Ni at 2.48 Å [cuboctahedron]. The shortest Fe–Fe distance is 3.51 Å.", "Elemental Fe couldn't be calculated in optB86b-vdW, so there is no formation energy.", "Magnetism: ferromagnetic, with a net moment of 4.75 μB per formula unit (μ₀M = 1.277 T). The moments within atomic spheres, whose radii are about 0.4 of each atom's shortest bond and so grow with it, are Fe 2.88, Ni 0.67 μB.", "This is the lowest state found from seven collinear starts. On the structure relaxed from parallel spins, rougher runs with fewer k-points give the states these energies in meV per Fe or Ni atom, by the share of Fe–Fe pairs that are opposed: parallel, 0; 1/6 at 3.51 Å, +34; 1/3 at 3.51 Å, +59; 2/3 at 3.51 Å, +64; all at 3.51 Å, +96. With each relaxed and with the full k-points, the best other state of short period lies 59 meV per Fe or Ni atom higher. An order that turns over less often, as with two layers up and two down, or unevenly, as with one spin in four, lies closer to parallel spins, at +34 meV per Fe or Ni atom in the rougher runs, but isn't counted as the best other state. The list leaves out the state without moments, which lies at +257.", "Band gap (optB86b-vdW): none, so it is a metal. The density of states at the Fermi level, averaged over about 0.1 eV, is 0.77 per eV per atom. Its spin polarisation is 60%, in favour of the minority spin."]}, "run_times": {"this_calculation": ["VASP, optB86b-vdW single point, 11 runs: from 24 s (4 atoms, 9×9×9 k-mesh, light settings) to 3.7 min (8 atoms, 512 k-points, spin-polarised) on 16 vCPUs, summing to 14 min.", "VASP, optB86b-vdW single point (16 atoms, 256 k-points, spin-polarised, light settings): 5.1 min on 32 vCPUs (Intel Xeon).", "The learned potential PET-OMat, finite-difference Hessian to precondition DFT's relaxation, 3 runs: from 5 s (4 atoms) to 10 s (8 atoms) on 4 vCPUs (AMD EPYC), summing to 20 s.", "VASP, optB86b-vdW relaxation, 3 runs (spin-polarised, 3 steps): from 2.3 min (4 atoms, 500 k-points) to 8.9 min (8 atoms, 512 k-points) on 16 vCPUs, summing to 15 min.", "VASP, optB86b-vdW single point with band energies (4 atoms, 2,916 k-points, bands at 118 k-points, spin-polarised): 2.1 min on 16 vCPUs (AMD EPYC).", "Together these used 11 vCPU-hours."]}}